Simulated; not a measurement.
{"formula": "Sb2AsS2", "space_group": "C2/m", "property": "point defect", "of": {"defect": "Cl on S's site", "site": ["S", "4i", 0.2037, 0, 0.7369]}, "method": {"name": "HSE06 supercell at one k-point, with the atoms held where r²SCAN+rVV10 left them after a search in PBEsol, and corrected for its size", "program": "VASP 6.6.1, with our DFT code for the band gap and the permittivities, and pydefect 0.10.1 for the correction", "known_error": "Twenty donors' levels were 0.13 eV from measured ones on average, but the eight deeper than 0.1 eV were 0.3 off and the worst 1.2."}, "notes": ["A DX centre isn't ruled out, since the search has missed that deep state of charge −1 in other such donors. Only the nearest neighbours are listed, so longer bonds may be left out.", "A shallow level's depth isn't the hybrid's own, since the model takes its mass and permittivity from the study in r²SCAN."], "caution": "Some of these results are doubtful; see the notes after them.", "values": {"host_band_gap_eV": 0.64, "stable_charges": [1, 0], "further_charges_may_be_stable": true, "transition_levels": [{"charges": "+1/0", "above_valence_band_eV": 0.64, "below_conduction_band_eV": 0.0, "kind": "shallow donor"}]}, "structure": {"cell": {"a": 10.886, "b": 3.95, "c": 12.747, "beta": 116.44}, "sites": [["Sb", "4i", 0.0499, 0, 0.3301], ["Sb", "4i", 0.1909, 0, 0.1011], ["As", "4i", 0.3949, 0, 0.5117], ["S", "4i", 0.2037, 0, 0.7369], ["S", "4i", 0.3996, 0, 0.0747]], "relaxed_in": "r²SCAN+rVV10", "starting_structure": "a measured one from the Crystallography Open Database"}, "ground_state": {"method": "r²SCAN+rVV10", "program": "our DFT code", "energy_above_hull_meV_per_atom": 0, "magnetic_order": "none"}, "notes_on_the_results": {"notes": ["Charges from +1 to −1 were calculated, in a supercell of 50 atoms whose images lie 10.9 Å apart. There, at one mean-value k-point, away from Γ, VASP relaxed ten defect structures with PBEsol, and then, with r²SCAN+rVV10, the best at each charge that the defect held. A relaxation stops, often at its first step in the second functional, once it is predicted to gain under 4 meV more in the first or 8 meV in the second, and that gain is counted. One that runs out of steps may have up to 50 meV left. The size correction (after Kumagai and Oba) uses a static permittivity of 15 to over 200 by axis. Of two sites it is on the one that is lowest at a charge of +1, by 0.08 eV in PBEsol. Its other charges were started only there, and on another site its levels may differ.", "VASP then ran HSE06 on three of the defect's structures and on the perfect cell, with the atoms held. Those are the states that were stable in r²SCAN or might become so, and the hybrid hasn't tested any other charge. The valence-band top is the perfect cell's highest level, moved by r²SCAN's step from its k-point to the true top, and the gap of 0.6 eV is HSE06's by our DFT code. These values leave out spin–orbit coupling, which narrows the ground state's gap by 0.03 eV.", "As the Fermi level rises through the gap, the defect's charge goes from +1 to 0. (+1/0) is shallow: no deeper state of its electron was found, and a hydrogen-like model with a calculated band mass of 0.22 free-electron masses binds it by under 0.01 eV. No negative state was found to be stable in the gap (though the crossing (+1/−1) lies only 0.07 eV inside the conduction band).", "Counting from the valence-band top, the study from r²SCAN+rVV10's energies, in the same gap, has (+1/0) shallow, under 0.01 eV from the conduction-band bottom by a hydrogen-like model.", "At a charge of +1, it has 3 Sb at 2.73 to 2.97 Å, where S had 3 Sb at 2.50 to 2.71 Å.", "In HSE06 some of the charge is in a band at a charge of 0, so that state is left out.", "These further numbers aren't settled. A state at a charge of 0 isn't counted, since some of the charge is in a band. If it is counted, then by HSE06's own states, at +1, 0 and −1, (+1/0) lies 0.36 eV inside the conduction band. The energy of so spread an electron depends on the cell. At its one k-point, the perfect crystal's lowest empty level lies 0.58 eV above the conduction-band bottom, and the electron gains up to 0.11 eV by exchange with itself.", "The remaining notes are on the crystal's structure and ground state.", "In r²SCAN+rVV10, a gap as narrow as this crystal's is often half the real one, or less."]}, "run_times": {"this_property": ["Our DFT code, r²SCAN single point, 2 runs (10 atoms): 4 s (36 k-points) and 11 s (180 k-points) on 4 vCPUs (AMD EPYC).", "Our DFT code, r²SCAN single point with band energies (10 atoms, 120 k-points, bands at 169 k-points): 8 s on 16 vCPUs (AMD EPYC).", "Our DFT code, r²SCAN single point with band energies, 4 runs (10 atoms): from 10 s (120 k-points, bands at 10 k-points) to 22 s (108 k-points, bands at 4 k-points) on 4 vCPUs, summing to 54 s.", "Our DFT code, HSE06 single point with band energies (10 atoms, 100 k-points, bands at 3 k-points): 41 min on 16 vCPUs (AMD EPYC).", "Our DFT code, r²SCAN DFPT Γ-point phonons, permittivity and Born charges with their ground state (10 atoms, 180 k-points, 288-point k-mesh for the field's response in a reduced basis): 28 min on 16 vCPUs (AMD EPYC).", "Our DFT code, r²SCAN DFPT Γ-point phonons with their ground state (10 atoms, 735 k-points): 35 min on 16 vCPUs (AMD EPYC).", "pydefect, finite-size charge corrections, 11 runs: 2 to 3 s each on 4 vCPUs (Intel Xeon), summing to 26 s.", "Its runs, timed or not, include those on the perfect crystal, and the semilocal search for the defect's structures."]}}